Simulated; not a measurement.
{"formula": "Y3Ni6Sn5", "space_group": "Immm", "property": "Bader charges", "method": {"name": "r²SCAN, with Bader's analysis of the density", "program": "our DFT code", "known_error": "In our tests on over 100 crystals, our DFT code's and VASP's mean charges of an element differed by 0.01 e in the median, and by about 0.3 e at most, in perchlorates, where our DFT code's match a calculation with all the electrons."}, "notes": ["Sites are numbered by element in the order of the structure's list, and are given only where an element's atoms differ by 0.05 e or more.", "A Bader charge is not an oxidation state: in a salt it's usually smaller, and in an alloy it also counts how the atoms share the space.", "Our own script averages the atoms' charges, and gives any maximum of the density on a bond between two like atoms of a non-metal or metalloid to those atoms.", "Electrons between the atoms, as in an electride, count as an atom's unless the density has a maximum there.", "The values leave out spin–orbit coupling."], "values": {"mean_charges_e": {"Y": 1.65, "Ni": -0.53, "Sn": -0.35}, "charges_of_unlike_sites_e": {"Ni1": -0.41, "Ni2": -0.59, "Sn1": -0.11, "Sn2": -0.41}, "mean_basin_volumes_Å3": {"Y": 15.7, "Ni": 15.1, "Sn": 23.4}}, "structure": {"cell": {"a": 4.314, "b": 9.609, "c": 12.29}, "sites": [["Y", "2a", 0, 0, 0], ["Y", "4i", 0, 0, 0.3121], ["Ni", "4h", 0, 0.1822, 0.5], ["Ni", "8l", 0, 0.2782, 0.1151], ["Sn", "2d", 0.5, 0, 0.5], ["Sn", "8l", 0, 0.3411, 0.3305]], "relaxed_in": "r²SCAN", "starting_structure": "a calculated one from the Alexandria database"}, "ground_state": {"method": "r²SCAN", "program": "our DFT code", "energy_above_hull_meV_per_atom": 17, "magnetic_order": "none"}, "run_times": {"this_property": ["Our DFT code, r²SCAN single point with Bader charges (14 atoms, 375 k-points): 25 s on 16 vCPUs (AMD EPYC)."]}}